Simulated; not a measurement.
{"formula": "InAl3Sb4", "space_group": "P-43m", "property": "point defect", "of": {"defect": "Al on In's site"}, "method": {"name": "r²SCAN+rVV10 supercell at one k-point, searched from several starting structures in PBEsol, corrected for its size, and set against HSE06's band edges", "program": "VASP 6.6.1, with our DFT code for the band edges and the permittivity, and pydefect 0.10.1 for the correction", "known_error": "This sort of defect wasn't checked systematically, but donors' levels deeper than 0.1 eV were 0.4 eV from measured ones on average, and anion vacancies' 0.6 eV; formation energies were 0.5 eV off for Schottky and Frenkel pairs, nearly all in halides, and a like calculation of neutral oxygen vacancies was 0.8 eV off."}, "notes": ["Charges from +2 to −2 were calculated, in a supercell of 48 atoms whose images lie 10.8 Å apart. There, at one mean-value k-point, away from Γ, VASP relaxed twelve defect structures with PBEsol, and then, with r²SCAN+rVV10, the best at each charge that the defect held. A relaxation stops, often at its first step in the second functional, once it is predicted to gain under 4 meV more in the first or 8 meV in the second, and that gain is counted. One that runs out of steps may have up to 50 meV left. The size correction (after Kumagai and Oba) uses a static permittivity of 12.5.", "An electron that might trap itself beside it wasn't sought. Only the nearest neighbours are listed, so longer bonds may be left out.", "The remaining notes are on the crystal's structure and ground state.", "Without spin–orbit coupling, a narrow gap in r²SCAN+rVV10 of a compound of Sb, Te, Hg or Tl can be too wide as well as too narrow.", "With spin–orbit coupling a gap in r²SCAN+rVV10 is usually too narrow, so it needn't be nearer the real one than the gap without."], "structure": {"cell": {"a": 6.245}, "sites": [["In", "1a", 0, 0, 0], ["Al", "3c", 0, 0.5, 0.5], ["Sb", "4e", 0.2582, 0.2582, 0.2582]], "relaxed_in": "r²SCAN+rVV10", "starting_structure": "an ordered model of a disordered alloy, made by putting other elements into a structure from the Materials Project or the Crystallography Open Database and relaxing it with the learned potential PET-OMat"}, "values": {"host_band_gap_eV": 1.51, "stable_charges": [0], "transition_levels": [], "formation_energy_with_fermi_level_at_valence_band_top_eV": {"0": -0.04}, "formation_energy_with_fermi_level_in_mid_gap_eV": -0.04, "growth_for_these_energies": {"favours_the_defect": "most", "chemical_potentials_from_elements_at_0_K_eV": {"Al": -0.47, "In": -0.41}, "in_equilibrium_with": ["the phases into which the crystal would decompose, in its place", "solid AlSb from the Materials Project"]}}, "ground_state": {"method": "r²SCAN+rVV10", "program": "our DFT code", "energy_above_hull_meV_per_atom": 6, "magnetic_order": "none"}, "notes_on_the_results": {"notes": ["Aligned by the mean electrostatic potential, HSE06's valence-band top lies 0.18 eV below r²SCAN+rVV10's, and its conduction-band bottom 0.16 eV above r²SCAN+rVV10's, whose gap is 1.17 eV with the supercell's settings. These values leave out spin–orbit coupling, which narrows the ground state's gap by 0.21 eV. Unless it is said below, a deep level stays put while those edges move, so its depth changes by that edge's shift.", "The defect is neutral at every Fermi level, with no level in the gap.", "At a charge of 0, it has 4 Sb at 2.66 Å, where In had 4 Sb at 2.79 Å.", "These energies put the crystal 6 meV per atom above its competing phases of other formulas, which is within the functional's error, so it is taken as level with them, which narrows the chemical potentials' range or fixes them.", "When neutral it costs about nothing, so it mixes freely with the host."]}, "run_times": {"this_property": ["Our DFT code, r²SCAN single point, 2 runs (8 atoms): 6 s (54 k-points) and 9 s (256 k-points) on 4 vCPUs (AMD EPYC).", "Our DFT code, r²SCAN single point with band energies, 3 runs (8 atoms): from 7 s (54 k-points, bands at 19 k-points) to 7 s (5×5×5 k-mesh, bands at 4 k-points) on 4 vCPUs (AMD EPYC), summing to 21 s.", "Our DFT code, HSE06 single point (8 atoms, 54 k-points): 21 s on 16 vCPUs (AMD EPYC).", "Our DFT code, r²SCAN DFPT Γ-point phonons, permittivity and Born charges with their ground state (8 atoms, 5×5×5 k-mesh, 7×7×7 k-mesh for the density and further k-points of its own for the field's response): 38 s on 16 vCPUs (AMD EPYC).", "pydefect, finite-size charge corrections, 11 runs: 2 s each on 4 vCPUs (AMD EPYC), summing to 22 s.", "Its runs, timed or not, include those on the perfect crystal, and any on an element, but not those behind its hull of competing phases."]}}